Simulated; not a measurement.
{"formula": "Fe2Pd(P2O7)2", "space_group": "P2_1/c", "property": "refractive index and optical absorption", "method": {"name": "r²SCAN+U by independent particles, moved to HSE06's gap, without excitons, local fields, phonons or spin–orbit coupling", "program": "dft", "known_error": "We have no test on magnets, and in our tests on 54 other crystals with direct gaps over 1.2 eV, it missed the refractive index measured below the gap by 3% on average."}, "notes": ["In a magnet one shift for all transitions is crude, and those within an ion's own shell, which colour many such crystals, are missing.", "The onsets share the error of HSE06's gap. In our tests on 44 magnetic insulators of 3d metals, HSE06 missed the measured gap, mostly an edge of absorption, by 0.7 eV on average, and was usually too wide.", "The remaining notes are on the crystal's structure and ground state.", "In our tests on oxides, the gap in r²SCAN with a U missed measured ones by 0.5 eV on average, and was about as often too wide as too narrow.", "r²SCAN+U can choose the wrong magnetic order, or give one to a crystal that really has none."], "structure": {"cell": {"a": 6.672, "b": 5.213, "c": 17.014, "beta": 110.92}, "sites": [["Fe", "4e", 0.2193, 0.2529, 0.3792], ["Pd", "2a", 0, 0, 0], ["P", "4e", 0.1134, 0.2455, 0.6685], ["P", "4e", 0.4494, 0.2253, 0.5939], ["O", "4e", 0.0185, 0.525, 0.8796], ["O", "4e", 0.0337, -0.0052, 0.1222], ["O", "4e", 0.1347, 0.228, 0.2585], ["O", "4e", 0.2622, 0.21, 0.0106], ["O", "4e", 0.3507, 0.2209, 0.6669], ["O", "4e", 0.3782, 0.5747, 0.3824], ["O", "4e", 0.4744, 0.0441, 0.4114]], "relaxed_in": "r²SCAN+U (U = 2.5 eV on Fe)", "starting_structure": "a guess, made by putting other elements into another crystal's structure, and relaxing or resizing it with learned potentials"}, "values": {"refractive_index_at_long_wavelengths": 1.74, "electronic_permittivity": 3.03, "refractive_index_at_589_nm": 1.79, "refractive_index_at_589_nm_by_polarisation": {"along b": 1.77, "at 10° from a": 1.77, "at 11° from c": 1.81}, "birefringence_at_long_wavelengths": 0.039, "birefringence_at_589_nm": 0.043, "abbe_number": 21, "onset_of_direct_absorption_at_1_per_μm_eV": 3.38, "onset_above_band_gap_eV": 0.0, "onset_of_direct_absorption_at_10_per_μm_eV": 3.54, "direct_absorption_at_589_nm_per_μm": 0, "efficiency_of_an_ideal_solar_cell_0.5_μm_thick_by_direct_absorption_percent": 1.8}, "ground_state": {"method": "r²SCAN+U", "program": "dft", "energy_above_hull_meV_per_atom": 0, "magnetic_order": "antiferromagnetic"}, "notes_on_the_results": {"notes": ["Every transition is moved up by 1.42 eV, which makes the least direct gap 3.37 eV, as in HSE06. That is also its band gap.", "The transition across r²SCAN+U's least direct gap is forbidden or nearly so: its Kane energy 2|p|²/m is under 0.01 eV. The first transition at that point whose mean Kane energy is 1 eV or more lies 2.34 eV higher.", "The polarisations' onsets lie close together: their spread, from where one reaches 1 per μm to where all do, is 0.01 eV.", "Up to 10 eV, the mean ε₂, smoothed by 0.1 eV, has 5 peaks, of which the lowest in energy and the most prominent are 0.76 at 3.6 eV, 2.3 at 4.9 eV, 1.2 at 7.6 eV and 1.3 at 9.5 eV."]}, "run_times": {"this_property": ["HSE06 single point with band energies (84 atoms, 4 k-points, bands at 3 k-points, spin-polarised): 1.9 min on 32 vCPUs (AMD EPYC).", "r²SCAN+U single point with independent-particle optics (84 atoms, 40 k-points, 608 bands, k·p interpolation between the k-points, spin-polarised): 9.8 min on 16 vCPUs (AMD EPYC).", "r²SCAN+U single point with independent-particle optics (84 atoms, 40 k-points, 1 k-point for the optics, 176 empty bands, spin-polarised): 14 min on 16 vCPUs (AMD EPYC).", "Together these used 7.4 vCPU-hours."]}}